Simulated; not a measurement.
{"formula": "YMgSi", "space_group": "Pnma", "property": "Bader charges", "method": {"name": "r²SCAN, with Bader's analysis of the density", "program": "our DFT code", "known_error": "In our tests on over 100 crystals, our DFT code's and VASP's mean charges of an element differed by 0.01 e in the median, and by about 0.3 e at most, in perchlorates, where our DFT code's match a calculation with all the electrons."}, "notes": ["A Bader charge is not an oxidation state: in a salt it's usually smaller, and in an alloy it also counts how the atoms share the space.", "Our own script averages the atoms' charges, and gives any maximum of the density on a bond between two like atoms of a non-metal or metalloid to those atoms.", "Electrons between the atoms, as in an electride, count as an atom's unless the density has a maximum there."], "caution": "The crystal's structure or ground state is in some doubt; see the notes after the results.", "structure": {"cell": {"a": 7.175, "b": 4.211, "c": 8.566}, "sites": [["Y", "4c", 0.029, 0.25, 0.1731], ["Mg", "4c", 0.1429, 0.25, 0.5598], ["Si", "4c", 0.2634, 0.25, 0.8751]], "relaxed_in": "r²SCAN", "starting_structure": "a calculated one from the Alexandria database"}, "values": {"mean_charges_e": {"Y": 1.49, "Mg": 1.45, "Si": -2.94}, "mean_basin_volumes_Å3": {"Y": 17.7, "Mg": 7.2, "Si": 39.8}}, "ground_state": {"method": "r²SCAN", "program": "our DFT code", "energy_above_hull_meV_per_atom": 64, "magnetic_order": "ferromagnetic"}, "notes_on_the_results": {"notes": ["The remaining notes are on the crystal's structure and ground state.", "DFT often gives a metal weak moments that the real one lacks, so this one's may not be real."]}, "run_times": {"this_property": ["Our DFT code, r²SCAN single point with Bader charges (12 atoms, 320 k-points, spin-polarised): 42 s on 16 vCPUs (AMD EPYC)."]}}